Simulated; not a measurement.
{"formula": "Na2Y2O(BO3)2", "space_group": "P2_1/c", "property": "band gap", "method": {"name": "HSE06, without phonons or spin–orbit coupling, but for the values that name the coupling", "program": "dft"}, "notes": ["HSE06's band edges were sought on its k-mesh, at points where the ground state's bands lie at or near their edges, and where its own levels pointed to a narrower gap. So a place that symmetry doesn't fix is usually taken from those bands, and is only rough.", "Coordinates of k are in the reciprocal axes of the conventional cell."], "values": {"band_gap_eV": 6.19, "gap_type": "indirect, but nearly direct", "valence_top_at": "near k = (0.36, 0.42, −0.47)", "conduction_bottom_at": "Γ", "least_direct_gap_eV": 6.21, "least_direct_gap_at": "Γ", "band_gap_with_spin_orbit_eV": 6.19}, "structure": {"cell": {"a": 10.571, "b": 6.221, "c": 10.218, "beta": 117.8}, "sites": [["Na", "4e", 0.0237, 0.0581, 0.261], ["Na", "4e", 0.1101, 0.7318, 0.0484], ["Y", "4e", 0.3161, 0.0811, 0.9128], ["Y", "4e", 0.484, 0.5403, 0.1822], ["B", "4e", 0.1837, 0.2477, 0.5805], ["B", "4e", 0.2914, 0.6522, 0.851], ["O", "4e", 0.1019, 0.1648, 0.9438], ["O", "4e", 0.1301, 0.1468, 0.6629], ["O", "4e", 0.1832, 0.7549, 0.3659], ["O", "4e", 0.3325, 0.2373, 0.1338], ["O", "4e", 0.3492, 0.7422, 0.2709], ["O", "4e", 0.3508, 0.0431, 0.4135], ["O", "4e", 0.4737, 0.6243, 0.5969]], "relaxed_in": "r²SCAN", "starting_structure": "a measured one from the Crystallography Open Database"}, "ground_state": {"method": "r²SCAN", "program": "dft", "energy_above_hull_meV_per_atom": 0, "band_gap_eV": 5.12, "magnetic_order": "none"}, "notes_on_the_results": {"notes": ["Spin–orbit coupling doesn't change the gap in r²SCAN on this structure, and so is taken not to change HSE06's."], "on_the_method": {"known_error": "In our tests on 19 crystals other than halides to which it gave over 6 eV, HSE06 missed the measured gap, mostly an edge of absorption, by 0.65 eV on average, and was usually too narrow."}}, "run_times": {"this_property": ["HSE06 single point with band energies (52 atoms, 12 k-points, bands at 7 k-points): 54 s on 16 vCPUs (AMD EPYC).", "r²SCAN+SOC single point with band energies (52 atoms, 24 k-points, with a search for the band edges over many further k-points): 50 s on 16 vCPUs (AMD EPYC).", "Together these used 28 vCPU-minutes.", "Of these, the runs added for a study of the band edges with spin–orbit coupling (methods run: r²SCAN+SOC) used 13 vCPU-minutes.", "A calculation may also rest on runs that weren't added for it."]}}